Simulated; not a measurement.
{"formula": "Mg4PdGa", "space_group": "I422", "property": "plasma frequency and Fermi velocity", "method": {"name": "r²SCAN", "program": "The DFT code and BoltzTraP2 26.3.1", "known_error": "In our tests on 28 metals, its plasma frequencies missed the measured ones by 13% in the median and were mostly too high, most of all in the magnets Fe and FeSn, at 1.7 and 2.6 times the measured."}, "notes": ["BoltzTraP2 interpolated the bands from 196 irreducible k-points. The sums over the Fermi surface are at 300 K, without spin–orbit coupling. The plasma frequency is Drude's, unscreened. All electrons are taken to have one mean free path λ, which isn't calculated. Correlations that make electrons heavier are left out."], "values": {"plasma_frequency_eV": 5.7, "rms_fermi_velocity_1e5_m_per_s": 8.74, "resistivity_times_mean_free_path_1e-16_ohm_m2": 14.0, "lowest_plasma_frequency_eV": 5.44, "highest_plasma_frequency_eV": 5.83, "resistivity_times_mean_free_path_along_best_axis_1e-16_ohm_m2": 13.7, "resistivity_times_mean_free_path_along_worst_axis_1e-16_ohm_m2": 14.9}, "structure": {"cell": {"a": 6.649, "c": 5.2}, "sites": [["Mg", "8j", 0.163, 0.663, 0.25], ["Pd", "2a", 0, 0, 0], ["Ga", "2b", 0, 0, 0.5]], "relaxed_in": "r²SCAN", "starting_structure": "a calculated one from the Alexandria database"}, "ground_state": {"method": "r²SCAN", "program": "dft", "energy_above_hull_meV_per_atom": 0, "magnetic_order": "none"}, "notes_on_the_results": {"notes": ["The plasma frequency is 5.83 eV in the ab plane and 5.44 along c, with a root mean square of 5.70. On their own k-mesh, these sums have 0.31 states per eV and atom at the Fermi level.", "The resistivity times λ is 13.7 × 10⁻¹⁶ Ω m² in the ab plane and 14.9 along c, with a harmonic mean of 14.0."]}, "run_times": {"this_property": ["r²SCAN single point with band energies, 2 runs (6 atoms, 360 k-points): 17 s (bands at 75 k-points) and 25 s (bands at 196 k-points) on 4 vCPUs (AMD EPYC).", "r²SCAN single point with band energies (6 atoms, 360 k-points, bands at 320 k-points): 12 s on 16 vCPUs (AMD EPYC).", "BoltzTraP2, band interpolation and Boltzmann transport, 2 runs (6 atoms, 4 bands): 10 s (75 irreducible k-points) and 11 s (196 irreducible k-points) on 4 vCPUs (AMD EPYC).", "Together these used 7.4 vCPU-minutes."]}}